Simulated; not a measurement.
{"step": "SiH4* → SiH3* + H*", "face": "Ru(10-15)", "about": "Part of a network of reactions for the thermal atomic layer deposition of Ru on itself. The slab was cut from the crystal at rev-vdW-DF2's lattice (a = 2.711, c = 4.276 Å), and is 7.2 Å thick, with its lowest 50% of atoms held. It has narrow (0001) terraces, between steps of both close-packed sorts. In rev-vdW-DF2's tests of this slab with Cl, CO and an adatom, a finer k-mesh than the energies' moved an energy of adsorption by up to 0.01 eV (0.6%), a wider cell (where the site was the same) by 0.01 eV (0.6%), and more held layers by 0.13 eV (7.0%), where the percentages are of those energies' mean size.", "method": "Plane-wave PAW DFT in our DFT code. rev-vdW-DF2 made the structures and vibrations, from starts that learned potentials proposed, and r²SCAN+rVV10, optB88-vdW and RPBE are single points on those structures. optB88-vdW is close kin to rev-vdW-DF2, so their agreement shows little, and RPBE has no dispersion, so it binds large fragments too weakly. A star marks what is adsorbed. Each fragment is alone in its cell on a clean face, where a film that grows is crowded and rough. Energies are electronic, with no zero-point energy unless they say so. The slab is Ru80, with its lowest 40 atoms held, in a cell of 1.35 nm² by 22.5 Å, with a dipole correction. Its k-mesh is 2×2 shifted for structures and 3×3 for energies, which are extrapolated from a Gaussian smearing of 0.2 eV. Each energy had a search for lower electronic states. rev-vdW-DF2's also tested for a magnet, and the other methods have spin only where it found one. Wavenumbers are with the slab held still, so by the reduced mass the stretch of a bond to one of its atoms is too low, by up to about half where that atom is much the lighter. Reactants and products are each at their lowest found, and apart, from runs that aren't among those timed here. For a metal complex that any cycle doses, a whole silane, H2, O2, O3 and N2O, that is only among the forms in which it lands from the gas. Free molecules and solids were relaxed in rev-vdW-DF2 too, in cells and meshes of their own, and each method has one cutoff for them and the slab. Atoms count as bonded within 1.22 times the sum of their covalent radii plus 0.1 Å, and hollows of different stacking aren't told apart.", "search": "The learned potential PET-MAD began 18 scans and 40 guesses with the bonds half made, and refined the lowest, which it also tried at 24 other places. Another learned potential climbed from 32 copies of the lowest tops. DFT tried 2 of the lowest paths, and a lower one may exist. Moves between sites and conformers are taken to be faster than the step. One calculator jumped between all these structures, which is the likely cause of any warning on its trajectory's energy.", "known_errors": ["Against 15 barriers of small molecules on Ru, Rh, Ir and NiAl, derived from measurements (three are those of functionals that match molecular beams, one of them RPBE), the mean absolute error was 0.41 eV (46% of the mean size) in rev-vdW-DF2, 0.50 (55%) in r²SCAN+rVV10, 0.35 (39%) in optB88-vdW and 0.16 (18%) in RPBE. On average rev-vdW-DF2 put the 7 from the gas 0.56 eV (77%) too low, the 5 splittings on the surface 0.29 eV (31%) too low and the 3 recombinations 0.28 eV (22%) too high. In rev-vdW-DF2, 29 differences between them of over 0.2 eV (0.87 on average) were 58% off, and 86% had the right sign. So rev-vdW-DF2 missed our pass mark (0.2 eV and 25%, with differences under 50% off and 85% right in sign). RPBE met it. Trends between faces are barely tested. No measured case had a halogen, a precursor or a large ligand, or was on Mo or a silicide.", "A random 162 steps were searched again on PET-MAD alone, about three times as hard and from another seed. In rev-vdW-DF2 its top was over 0.1 eV lower (about 14% of a typical barrier) in 24, and that much higher in 11. Only 10 of the lower ones were converged saddles that lead to the products, and those were at most 0.5 eV lower.", "As a test of the program alone, VASP made r²SCAN+rVV10 single points on the same structures for 1099 steps of smaller fragments without spin. Its barriers differed from our DFT code's by a mean 0.004 eV (0.6% of their mean size), and by at most 0.03."], "outcome": "On the lowest proposed path DFT found no saddle, and its start relaxed straight to the products. The top is no stationary point: DFT relaxed it with its reacting coordinates held where PET-MAD's path was highest, and with springs on any other bond within the adsorbate that was about to part.", "top_above_the_free_molecule_eV": {"r²SCAN+rVV10": -3.19, "optB88-vdW": -2.51, "RPBE": -2.05, "signs": "agree"}, "rates": {"about": "By transition-state theory, at kT/h over the highest in free energy of the top and the two sides, with no tunnelling, diffusion or count of equivalent paths. Where two fragments meet, a constant is per site, and is to be multiplied by both coverages. The adsorbate's atoms vibrate harmonically on a rigid slab, with imaginary modes and those under 50 cm⁻¹ raised to that, which understates the entropy of what is loosely bound.", "°C": [200, 300, 400], "backward": {"rev-vdW-DF2_zero_point_change_to_the_top_eV": -0.02, "rev-vdW-DF2_prefactor_over_the_top_at_300_°C_per_s": "1.3e+13", "log10_rate_constant_per_s": {"rev-vdW-DF2": [9.6, 10.2, 10.7], "r²SCAN+rVV10": [9.6, 10.3, 10.8], "optB88-vdW": [9.5, 10.2, 10.6], "RPBE": [9.5, 10.2, 10.6], "range": [0.1, 0.1, 0.2], "range_without_RPBE": [0.1, 0.1, 0.2]}}}, "in_rev-vdW-DF2": {"apart": {"H*": "H to 2 Ru", "SiH3*": "Si to 3 Ru; H to 1 Ru (×2)"}, "along_the_path": {"top": {"eV_against_the_top_on_the_structures_mesh": 0.0, "parting_Si1–H3_Å": 1.77, "bonded": "Si to 3 Ru; H to 1 Ru (×3)"}, "after": {"eV_against_the_top_on_the_structures_mesh": -0.22, "parting_Si1–H3_Å": 3.15, "bonded": "Si to 3 Ru; H to 1 Ru (×2); H to 2 Ru"}}, "at_the_top": {"bonds_to_the_slab_Å": {"Si1–Ru(s)": [2.33, 2.38, 2.43], "H2–Ru(s)": [1.71], "H3–Ru(s)": [1.72], "H5–Ru(s)": [1.66]}, "own_bonds_Å": {"Si1–H2": 1.77, "Si1–H3": 1.77, "Si1–H4": 1.49}, "bader_charge_e": 0.06, "bader_charges_e": {"Si1": 1.67, "H2": -0.39, "H3": -0.39, "H4": -0.62, "H5": -0.2}, "work_function_eV": {"clean": 4.87, "with_it": 4.84}, "d_band_centre_of_the_bonded_atoms_when_clean_eV": -1.39, "largest_move_of_a_slab_atom_Å": 0.2, "wavenumbers_cm-1": "275i 162 198 252 325 361 385 589 618 878 925 1644 1650 1816 2149", "structure_Å": "Si1 0.00 0.00 1.33; H2 1.64 0.33 0.76; H3 -0.87 1.52 1.56; H4 0.46 -0.05 2.75; H5 -0.79 -2.02 1.50; Ru(s) 1.07 0.18 -0.84; Ru(s) -1.33 1.38 -0.08; Ru(s) -1.03 -1.55 -0.07"}}, "notes": ["SiH4* has no energy, as it relaxed to SiH3* + H*."], "doubts": ["Some of these results are doubtful; see the notes after them."], "notes_on_the_results": {"doubts": ["On PET-MAD the molecule broke as it landed in 22 of 32 tries, so it probably also has a faster way to split than this one."]}, "run_times": ["a search for a fragment's poses with the learned potential PET-MAD (85 atoms): 341 s on 16 vCPUs (AMD EPYC).", "a search for a step's saddles with the learned potential PET-MAD (85 atoms): 994 s on 16 vCPUs (AMD EPYC).", "rev-vdW-DF2 search for a saddle and its ends in our DFT code, with the learned potential PET-MAD choosing the steps, 2 runs (85 atoms): 1,734 to 3,691 s each on 16 vCPUs (Intel Xeon).", "rev-vdW-DF2 relaxation of a slab in our DFT code (80 atoms): 45 s on 16 vCPUs (AMD EPYC).", "rev-vdW-DF2 single point on a slab in our DFT code, with a search for lower electronic states, 3 runs (80 to 85 atoms): 29 to 420 s each on 16 vCPUs (AMD EPYC).", "r²SCAN+rVV10 single point on a slab in our DFT code, with a search for lower electronic states, 2 runs (80 to 85 atoms): 156 to 241 s each on 16 vCPUs (AMD EPYC).", "optB88-vdW single point on a slab in our DFT code, with a search for lower electronic states, 2 runs (80 to 85 atoms): 54 to 55 s each on 16 vCPUs (AMD EPYC).", "RPBE single point on a slab in our DFT code, with a search for lower electronic states, 2 runs (80 to 85 atoms): 37 to 74 s each on 16 vCPUs (AMD EPYC).", "searches for saddles and their ends with a learned potential, and not DFT (85 atoms): 44 s on one shared H100.", "rev-vdW-DF2 force constants of an adsorbate by finite differences in our DFT code (85 atoms): 772 s on 16 vCPUs (Intel Xeon)."]}